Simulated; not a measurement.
{"formula": "BaSrCu3CmO7", "space_group": "Pmm2", "property": "relaxed structure and formation energy", "method": {"name": "r²SCAN+U (U = 3 eV on Cu)", "program": "dft", "known_error": "On oxides, oxysalts and halides of mono- and divalent Cu in our tests, each left out of the fit of its elements' energies, it missed measured formation enthalpies by 0.02 eV per atom on average."}, "notes": ["DFT took every step of the relaxation. No distortion of lower symmetry was looked for, except any that an order of spins or orbitals brings, so the crystal may be unstable against one.", "The values with spin–orbit coupling rest on a further run, with no atom moved and the spins started along c. All the others leave it out. With Pa to Cm we haven't tested the coupling's effect on the formation energy against measurement, and it can differ much between functionals and between programs.", "The hull is built from a list of measured and predicted phases of these elements, in the same method. Most of those were relaxed by a learned potential and then loosely by DFT, which in a few left the potential's cell as it was.", "The energies of the metals with a U, and of O₂, F₂ and Cl₂, each have a shift that is fitted to measured formation enthalpies.", "The density takes Cm's mass number as 247.", "The states at the Fermi level are averaged over about 0.1 eV.", "A label such as Cu1 counts that element's sites, in the structure's order.", "Our list of phases has no other structure of this formula, so none was compared.", "Nearly all the compounds of Cm from which the hull is built are copies of like elements' compounds, so a missing competing phase is likelier than usual.", "Curium has no stable isotope, so this crystal is radioactive.", "r²SCAN+U can choose the wrong magnetic order, or give one to a crystal that really has none."], "caution": "Some of these results are doubtful; see the notes after them.", "structure": {"cell": {"a": 3.795, "b": 3.903, "c": 11.594}, "sites": [["Ba", "1a", 0, 0, 0], ["Sr", "1a", 0, 0, 0.3567], ["Cu", "1d", 0.5, 0.5, 0.1811], ["Cu", "1d", 0.5, 0.5, 0.522], ["Cu", "1d", 0.5, 0.5, 0.8265], ["Cm", "1a", 0, 0, 0.6736], ["O", "1b", 0, 0.5, 0.5479], ["O", "1b", 0, 0.5, 0.7994], ["O", "1c", 0.5, 0, 0.188], ["O", "1c", 0.5, 0, 0.5447], ["O", "1c", 0.5, 0, 0.8008], ["O", "1d", 0.5, 0.5, 0.0211], ["O", "1d", 0.5, 0.5, 0.3395]], "relaxed_in": "r²SCAN+U (U = 3 eV on Cu)", "before_relaxation": {"source": "a guess, made by putting other elements into another crystal's structure, with its cell estimated from like compounds, by learned potentials and a fit to DFT's volumes", "space_group": "Pmm2", "cell": {"a": 3.752, "b": 3.867, "c": 11.595}, "sites": [["Ba", "1a", 0, 0, 0], ["Sr", "1a", 0, 0, 0.3564], ["Cu", "1d", 0.5, 0.5, 0.1815], ["Cu", "1d", 0.5, 0.5, 0.5186], ["Cu", "1d", 0.5, 0.5, 0.828], ["Cm", "1a", 0, 0, 0.6734], ["O", "1b", 0, 0.5, 0.5477], ["O", "1b", 0, 0.5, 0.7992], ["O", "1c", 0.5, 0, 0.1905], ["O", "1c", 0.5, 0, 0.5417], ["O", "1c", 0.5, 0, 0.8028], ["O", "1d", 0.5, 0.5, 0.022], ["O", "1d", 0.5, 0.5, 0.3397]]}}, "values": {"formation_energy_eV_per_atom": -2.036, "energy_above_hull_meV_per_atom": 37, "band_gap_eV": 0.0, "states_at_fermi_level_per_eV_per_atom": 0.2, "unenhanced_sommerfeld_coefficient_mJ_per_K2_per_mol_of_atoms": 0.48, "density_g_per_cm3": 7.49, "volume_Å3_per_atom": 13.21, "magnetic_order": "antiferromagnetic", "kind_of_order_is_decided_in_this_method": true, "net_moment_μB_per_formula_unit": 0.0, "formation_energy_with_spin_orbit_eV_per_atom": -2.037, "band_gap_with_spin_orbit_eV": 0.0, "states_at_fermi_level_with_spin_orbit_per_eV_per_atom": 0.23, "dimensions_of_bonding": 3, "is_polar": true, "nearest_neighbours_Å": {"Cu–O": 1.84, "Cm–O": 2.4, "Sr–O": 2.72, "Ba–O": 2.73}, "neighbours": {"Ba": "10 O at 2.73 to 3.04 Å", "Sr": "10 O at 2.72 to 2.95 Å", "Cu1": "4 O (1 at 1.84, 1 at 1.85 and 2 at 1.95 Å) [CuO₄ square]", "Cu2": "5 O (2 at 1.92, 2 at 1.97 and 1 at 2.12 Å) [CuO₅ square pyramid]", "Cu3": "5 O (2 at 1.92, 2 at 1.97 and 1 at 2.26 Å) [CuO₅ square pyramid]", "Cm": "8 O (2 at 2.40, 2 at 2.42 and 4 at 2.44 Å) [CmO₈ cube]", "O1 and O4": "2 Cu at 1.92 to 1.97 Å (162 to 165° apart), 2 Cm at 2.42 to 2.44 Å and 2 Sr at 2.89 to 2.95 Å", "O2 and O5": "2 Cu at 1.92 to 1.97 Å (161 to 163° apart), 2 Cm at 2.40 to 2.44 Å and 2 Ba at 2.99 to 3.04 Å", "O3": "2 Cu at 1.95 Å (175° apart), 2 Sr at 2.72 Å and 2 Ba at 2.89 Å", "O6": "2 Cu at 1.85 and 2.26 Å (180° apart) and 4 Ba at 2.73 Å", "O7": "2 Cu at 1.84 and 2.12 Å (180° apart) and 4 Sr at 2.73 Å"}, "shortest_distances_of_other_pairs_Å": {"Cu–Cm": 3.24, "Sr–Cu": 3.33, "Ba–Cu": 3.38, "Cu–Cu": 3.53, "Sr–Cm": 3.67, "Ba–Cm": 3.78, "Ba–Ba": 3.8, "Sr–Sr": 3.8, "Cm–Cm": 3.8}, "lowest_mixture_of_other_formulas": [{"formula": "BaCmO3", "space_group": "Pnma", "share_of_atoms": 0.385, "formation_energy_eV_per_atom": -3.146, "structure_is_by_analogy": true}, {"formula": "SrCuO2", "space_group": "Cmcm", "share_of_atoms": 0.308, "formation_energy_eV_per_atom": -1.993, "structure_is_from": "the Materials Project"}, {"formula": "CuO", "space_group": "C2/c", "share_of_atoms": 0.308, "formation_energy_eV_per_atom": -0.813, "structure_is_from": "the Materials Project"}], "energy_above_that_mixture_meV_per_atom": 37}, "notes_on_the_results": {"notes": ["Two compounds that might be among its lowest competing phases, Ba₈Sr₂Cu₁₅Cm₅O₃₅ (structure by analogy, space group Pmm2, with 65 atoms in its primitive cell) and Ba₅Sr₂Cu₅Cm₈O₂₅ (structure by analogy, space group Pbam, with 90 atoms in its primitive cell), went uncalculated, so the energy above the hull may be too low.", "Through its 10 O, Ba shares faces with 4 Ba, 4 Cu and 1 Cm, edges with 1 Sr and 4 Cu, and corners with 4 Ba, 2 Sr and 4 Cm. Through its 10 O, Sr shares faces with 4 Sr, 4 Cu and 1 Cm, edges with 1 Ba and 4 Cu, and corners with 2 Ba, 4 Sr and 4 Cm. Through its 4 O, Cu1 shares edges with 4 Ba and 4 Sr, and corners with 4 Cu (Cu–O–Cu 175 to 180°). Through its 5 O, Cu2 shares faces with 4 Sr, edges with 4 Cm, and corners with 5 Cu (Cu–O–Cu 162 to 180°). Through its 5 O, Cu3 shares faces with 4 Ba, edges with 4 Cm, and corners with 5 Cu (Cu–O–Cu 161 to 180°). Through its 8 O, Cm shares faces with 1 Ba and 1 Sr, edges with 8 Cu and 4 Cm, and corners with 4 Ba and 4 Sr.", "The formation energy is relative to bcc Ba, fcc Sr (ferromagnetic in r²SCAN, unlike the real metal; the moments lower that metal by about 8 meV per Sr atom), Cu's fitted energy, antiferromagnetic distorted double hcp Cm and O₂'s fitted energy.", "The relaxed crystal is itself among the listed phases, one built by analogy with a form of BaSrSmCu₃O₇.", "Occupations of the d shells' natural orbitals, out of 1 for each spin, with U = 3 eV on Cu: Cu1, majority 1.00 × 3, 0.97, 0.72 and minority 1.00 × 3, 0.97, 0.69; Cu2, majority 1.00 × 2, 0.99, 0.97 × 2 and minority 1.00 × 2, 0.99, 0.96, 0.42; Cu3, majority 1.00 × 2, 0.99, 0.98, 0.97 and minority 1.00 × 2, 0.99, 0.97, 0.42.", "The electrons with a U may settle in several states, and this is the lowest that a search found in this cell.", "The crystal comes out as a metal with its U, which suits insulators: a U favours moments, and an order of charges or orbitals that would open a gap can be missed."]}, "run_times": {"relaxation_and_ground_state": ["r²SCAN+U single point, 11 runs (spin-polarised): from 57 s (26 atoms, 16 k-points, light settings) to 3.2 min (13 atoms, 144 k-points, light settings) on 4 vCPUs (Intel Xeon), summing to 22 min.", "r²SCAN+U single point, 10 runs (spin-polarised): from 37 s (26 atoms, 72 k-points, light settings) to 4.3 min (26 atoms, 270 k-points) on 16 vCPUs, summing to 16 min.", "r²SCAN+U search for the lowest filling of the orbitals, 2 runs (spin-polarised, light settings): 53 s (26 atoms, 8 k-points) and 2.9 min (13 atoms, 18 k-points) on 4 vCPUs (Intel Xeon).", "r²SCAN+U relaxation, 3 runs (spin-polarised): from 6.3 min (13 atoms, 486 k-points, 5 steps) to 8.2 min (13 atoms, 240 k-points, 8 steps) on 16 vCPUs, summing to 22 min.", "r²SCAN+U single point with band energies (26 atoms, 270 k-points, bands at 186 k-points, spin-polarised): 6.0 min on 16 vCPUs (Intel Xeon).", "r²SCAN+U single point with density of states (26 atoms, 64 k-points, 512-point k-mesh for the density of states, spin-polarised): 3.1 min on 16 vCPUs (Intel Xeon).", "r²SCAN+U+SOC single point with density of states (26 atoms, 64 k-points, 512-point k-mesh for the density of states): 17 min on 32 vCPUs (Intel Xeon).", "Together these used 24 vCPU-hours."]}}